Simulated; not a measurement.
{"material": "amorphous P₀.₆Zr₀.₄O₂.₃ on monolayer WS₂", "family": "amorphous insulators on monolayer channels", "design": {"channel": "WS2", "host": "P", "guest": "Zr", "share": 0.4, "nitrogen": 0}, "what": "one periodic stack of amorphous P₀.₆Zr₀.₄O₂.₃ and monolayer WS₂, with two interfaces", "formula": "W12Zr15H8O89P22S24", "method": "A stack is periodic, with one perfect trigonal prismatic sheet of 12 formula units between the two faces of a film of the insulator. The film was melted and quenched alone by the learned potential PET-MAD, with every mass set to 25 u, and four hydrogens on each face, which extra anions balance (two H₂O in an oxide). Restraints kept it within 21 Å, the anions apart, and each hydrogen on an anion near its face. That potential, with D3's dispersion, laid the sheet on the film and set the stack's height. Then r²SCAN+rVV10 relaxed its atoms for up to about eight steps at Γ, and r²SCAN at one other k-point lined up the sheet and the film's middle by the potentials at their atoms. The insulator's edges are medians over 6 cells of the glass alone, which PET-MAD quenched and r²SCAN relaxed. They are from PBE0 with 1/ε∞ of exact exchange, in one snapshot of PET-MAD's zero-point and 300 K vibrations. The sheet is cut from the 2H crystal, as r²SCAN+rVV10 relaxes that. Its edges are the free sheet's in HSE06, each moved as spin–orbit coupling moves r²SCAN's. The code is our DFT code, but for the crystal, the spin–orbit shifts and the glass's ε∞, which are VASP's.", "check_against_measurements": {"summary": "This method failed its check, against 20 barriers for holes by photoemission on MoS₂ and WS₂ of one or more layers. A change of insulator was 1.31 eV off (root mean square), where 0.5 was allowed and predicting no change gives 1.28. The values were 1.0 eV off, and the worst, one each of TiO₂ and ZnO, 2.5 eV. Three changes of channel on silica were 0.95 eV off, against 0.57. Six conduction edges by internal photoemission were from 0.4 eV too low to 1.4 eV too high. These figures are from before hydrogen was tethered to the anions in the melt. The channel's gap, which the barrier for electrons subtracts, is unchecked, as are the density, the permittivity and the bonds.", "properties": {}}, "caveats": ["The barriers rest on the dipoles of the film's faces, which the potential and the assumed amount of hydrogen set, and the standard errors leave that out. The potential feels no long-range field, and nothing keeps a film unpolarised. So a stack's barriers are for the film's middle, between faces whose own can differ by 2 eV. An insulator that is grown on a sheet may meet it quite differently, and its screening of the sheet's gap isn't included.", "A stack has a gap if r²SCAN gives it over 0.3 eV at its one k-point. The others are averaged in, and the mean is unsound if they are the majority.", "By our own rule, a cell is partly crystallised if its cations' strongest Bragg peak is over half a perfect crystal's. Glassy ones have 0.15 to 0.4 of it, and some lie between.", "The hybrid's gaps of these glasses can miss those of real films by about 2 eV either way. Silica's is 9.9 eV against a measured 8.9 (Afanas'ev and Stesmans, 2000).", "The quick quench leaves defects in some films, such as molecules of water, or silicon with under four anions."], "this_stack": {"electron_barrier_ev": 0.962, "hole_barrier_ev": 4.53, "r2scan_gap_at_one_k_point_ev": 1.575}, "mean_of_all_stacks": {"electron_barrier_ev": 1.381, "hole_barrier_ev": 4.11, "percent_with_a_gap": 100.0}, "partly_crystallised": false, "strongest_bragg_peak_of_the_cations": 0.196, "closest_pair_across_without_hydrogen": {"atoms": "S–O", "angstrom": 2.94}, "hydrogens_on_no_anion": 0, "oxygens_with_two_or_more_hydrogens": 1, "quench_ps": 14.7, "structure_from_learned_potential": {"lattice_angstrom": [[10.97, 0.0, 0.0], [-5.485, 9.5, 0.0], [0.0, 0.0, 26.854]], "sites_fractional": [["W", 0.1644, 0.6547, 0.0518], ["S", 0.8311, 0.3222, 0.9943], ["S", 0.8323, 0.3215, 0.1107], ["W", 0.3317, 0.9887, 0.052], ["S", 0.997, 0.6539, 0.994], ["S", 0.9991, 0.6559, 0.1103], ["W", 0.1645, 0.1547, 0.052], ["S", 0.8305, 0.8197, 0.9937], ["S", 0.8314, 0.8222, 0.1102], ["W", 0.3311, 0.4877, 0.0519], ["S", 0.9983, 0.1549, 0.9934], ["S", 0.9962, 0.1534, 0.1092], ["W", 0.4981, 0.822, 0.0518], ["S", 0.1646, 0.4879, 0.9936], ["S", 0.1647, 0.4883, 0.1095], ["W", 0.4985, 0.3218, 0.0524], ["S", 0.1649, 0.9885, 0.9939], ["S", 0.1649, 0.9889, 0.1101], ["W", 0.6652, 0.6546, 0.0524], ["S", 0.3319, 0.3211, 0.9941], ["S", 0.3312, 0.3218, 0.11], ["W", 0.8306, 0.987, 0.0513], ["S", 0.4986, 0.6547, 0.9942], ["S", 0.4972, 0.6546, 0.1101], ["W", 0.6644, 0.1549, 0.0523], ["S", 0.3311, 0.822, 0.9937], ["S", 0.3309, 0.8214, 0.1099], ["W", 0.8318, 0.4883, 0.0529], ["S", 0.4986, 0.1561, 0.9942], ["S", 0.4977, 0.1552, 0.1106], ["W", 0.9977, 0.8214, 0.052], ["S", 0.6664, 0.4881, 0.995], ["S", 0.6645, 0.4884, 0.111], ["W", 0.9978, 0.3213, 0.0519], ["S", 0.6644, 0.9886, 0.9936], ["S", 0.6651, 0.988, 0.1099], ["O", 0.5615, 0.5327, 0.5578], ["O", 0.7658, 0.7551, 0.7602], ["O", 0.7188, 0.1572, 0.7002], ["O", 0.9407, 0.493, 0.2988], ["O", 0.1357, 0.7861, 0.3345], ["O", 0.1444, 0.3021, 0.1962], ["O", 0.4188, 0.3261, 0.5016], ["P", 0.0483, 0.6108, 0.7818], ["P", 0.657, 0.9993, 0.7071], ["O", 0.8802, 0.9043, 0.8743], ["O", 0.8557, 0.3361, 0.6257], ["O", 0.348, 0.8617, 0.5469], ["O", 0.3884, 0.3047, 0.6261], ["O", 0.9261, 0.0917, 0.3552], ["Zr", 0.7096, 0.4132, 0.4142], ["O", 0.0901, 0.3962, 0.5934], ["P", 0.2867, 0.998, 0.8345], ["P", 0.5977, 0.4937, 0.8505], ["O", 0.0522, 0.4943, 0.6762], ["O", 0.7857, 0.9854, 0.7282], ["O", 0.8145, 0.8569, 0.4114], ["Zr", 0.2002, 0.2908, 0.6012], ["O", 0.6205, 0.9484, 0.3783], ["O", 0.4802, 0.6859, 0.3713], ["Zr", 0.9901, 0.9591, 0.6084], ["O", 0.5932, 0.8285, 0.2932], ["O", 0.0552, 0.9621, 0.3298], ["O", 0.3864, 0.4054, 0.7215], ["O", 0.0551, 0.1441, 0.2737], ["P", 0.1195, 0.296, 0.4696], ["Zr", 0.09, 0.7214, 0.6645], ["P", 0.4599, 0.2282, 0.6477], ["O", 0.5801, 0.6016, 0.6685], ["P", 0.4542, 0.2115, 0.4794], ["P", 0.141, 0.9161, 0.3654], ["P", 0.7705, 0.4364, 0.2882], ["O", 0.5873, 0.3526, 0.8412], ["O", 0.3868, 0.8345, 0.3343], ["O", 0.0316, 0.5904, 0.5974], ["Zr", 0.2632, 0.9897, 0.562], ["O", 0.6005, 0.9108, 0.66], ["Zr", 0.7109, 0.566, 0.6213], ["P", 0.7059, 0.9568, 0.5476], ["O", 0.3112, 0.6272, 0.5581], ["O", 0.079, 0.8534, 0.5406], ["O", 0.484, 0.7206, 0.8304], ["Zr", 0.4312, 0.7357, 0.622], ["Zr", 0.8091, 0.3816, 0.7043], ["O", 0.1416, 0.906, 0.6336], ["O", 0.1304, 0.9329, 0.8425], ["O", 0.5817, 0.6042, 0.2439], ["O", 0.3643, 0.0569, 0.8863], ["O", 0.3235, 0.0733, 0.4881], ["O", 0.8501, 0.9819, 0.5634], ["O", 0.3367, 0.5139, 0.6447], ["O", 0.3555, 0.7322, 0.4713], ["P", 0.8948, 0.3528, 0.4729], ["O", 0.2388, 0.3728, 0.4318], ["O", 0.4242, 0.6566, 0.7199], ["O", 0.4783, 0.5716, 0.4752], ["O", 0.2952, 0.3641, 0.2745], ["O", 0.9912, 0.6587, 0.824], ["O", 0.6535, 0.4968, 0.4734], ["O", 0.2006, 0.6194, 0.3795], ["O", 0.8601, 0.7312, 0.5889], ["Zr", 0.3462, 0.5866, 0.427], ["O", 0.6761, 0.0683, 0.5696], ["P", 0.5345, 0.8267, 0.3422], ["O", 0.1742, 0.1098, 0.57], ["O", 0.8585, 0.2992, 0.5248], ["Zr", 0.4753, 0.3146, 0.769], ["O", 0.8808, 0.8641, 0.6759], ["P", 0.1467, 0.2982, 0.25], ["O", 0.045, 0.5287, 0.2091], ["P", 0.2307, 0.7162, 0.3364], ["O", 0.7407, 0.6251, 0.853], ["O", 0.1262, 0.6543, 0.5082], ["O", 0.5773, 0.223, 0.5098], ["O", 0.418, 0.1754, 0.6995], ["P", 0.431, 0.5376, 0.6919], ["O", 0.7665, 0.4701, 0.5639], ["O", 0.9354, 0.4642, 0.7643], ["O", 0.4539, 0.1211, 0.6075], ["O", 0.0371, 0.8402, 0.4096], ["O", 0.8567, 0.5728, 0.671], ["O", 0.3415, 0.1264, 0.8009], ["P", 0.8715, 0.7599, 0.4237], ["O", 0.71, 0.971, 0.4891], ["Zr", 0.3887, 0.7638, 0.7809], ["O", 0.0724, 0.3759, 0.2771], ["O", 0.0542, 0.1494, 0.6414], ["O", 0.1715, 0.3094, 0.5213], ["O", 0.6245, 0.3363, 0.6431], ["O", 0.518, 0.4835, 0.9011], ["O", 0.9892, 0.9632, 0.762], ["P", 0.0552, 0.5061, 0.2616], ["P", 0.2806, 0.7161, 0.5222], ["P", 0.0128, 0.4522, 0.6216], ["O", 0.8006, 0.2502, 0.4314], ["O", 0.6577, 0.3772, 0.7423], ["O", 0.1975, 0.637, 0.2855], ["P", 0.535, 0.4912, 0.5042], ["O", 0.5444, 0.9438, 0.7473], ["O", 0.8018, 0.6252, 0.3931], ["O", 0.2892, 0.7655, 0.6511], ["O", 0.8726, 0.7386, 0.4785], ["Zr", 0.7999, 0.0338, 0.4218], ["O", 0.3305, 0.8937, 0.8158], ["O", 0.283, 0.0182, 0.3795], ["O", 0.7149, 0.382, 0.342], ["O", 0.1831, 0.6072, 0.7931], ["Zr", 0.686, 0.2558, 0.5754], ["P", 0.0605, 0.1135, 0.3321], ["P", 0.8566, 0.889, 0.73], ["O", 0.7136, 0.3314, 0.2488], ["O", 0.5884, 0.8139, 0.565], ["O", 0.5064, 0.4996, 0.8072], ["O", 0.197, 0.2216, 0.3523], ["Zr", 0.9166, 0.8045, 0.8213], ["O", 0.0525, 0.3989, 0.4626], ["O", 0.0893, 0.7236, 0.7393], ["O", 0.0021, 0.1519, 0.4537], ["O", 0.8841, 0.4861, 0.4634], ["Zr", 0.9413, 0.6499, 0.5324], ["O", 0.778, 0.5794, 0.2813], ["O", 0.5068, 0.2532, 0.4258], ["H", 0.2838, 0.3222, 0.3092], ["H", 0.4886, 0.5248, 0.2493], ["H", 0.5835, 0.6849, 0.2605], ["H", 0.694, 0.5825, 0.2649], ["H", 0.9542, 0.9953, 0.8846], ["H", 0.5373, 0.5746, 0.9131], ["H", 0.3493, 0.983, 0.9093], ["H", 0.499, 0.6419, 0.821]]}, "structure_after_r2scan": {"lattice_angstrom": [[10.97, 0.0, 0.0], [-5.485, 9.5, 0.0], [0.0, 0.0, 26.854]], "sites_fractional": [["W", 0.178, 0.6477, 0.049], ["S", 0.8448, 0.3143, 0.991], ["S", 0.8454, 0.3142, 0.108], ["W", 0.3448, 0.9812, 0.0495], ["S", 0.011, 0.6473, 0.9907], ["S", 0.0119, 0.6481, 0.1077], ["W", 0.1778, 0.1474, 0.0496], ["S", 0.8443, 0.8131, 0.9908], ["S", 0.8446, 0.8141, 0.1079], ["W", 0.344, 0.4801, 0.0493], ["S", 0.0113, 0.1471, 0.9908], ["S", 0.0095, 0.146, 0.1073], ["W", 0.5115, 0.8154, 0.0494], ["S", 0.178, 0.4807, 0.9907], ["S", 0.1781, 0.4816, 0.1074], ["W", 0.5114, 0.3142, 0.0495], ["S", 0.1774, 0.9806, 0.9912], ["S", 0.1777, 0.9806, 0.1079], ["W", 0.6785, 0.6472, 0.0496], ["S", 0.3439, 0.3128, 0.9911], ["S", 0.345, 0.3141, 0.1079], ["W", 0.8439, 0.9799, 0.049], ["S", 0.5116, 0.6487, 0.9918], ["S", 0.5111, 0.6476, 0.1077], ["W", 0.6786, 0.1477, 0.0495], ["S", 0.3448, 0.8151, 0.9907], ["S", 0.3443, 0.8141, 0.1078], ["W", 0.8451, 0.4808, 0.0496], ["S", 0.5124, 0.1482, 0.9912], ["S", 0.5116, 0.1477, 0.108], ["W", 0.011, 0.8137, 0.0493], ["S", 0.679, 0.4805, 0.9913], ["S", 0.6782, 0.4806, 0.1081], ["W", 0.0114, 0.3142, 0.0493], ["S", 0.6778, 0.9813, 0.9907], ["S", 0.6783, 0.9809, 0.1079], ["O", 0.5589, 0.5517, 0.5643], ["O", 0.7466, 0.7484, 0.7613], ["O", 0.7103, 0.1568, 0.7], ["O", 0.9519, 0.4931, 0.3016], ["O", 0.1547, 0.7978, 0.3292], ["O", 0.1596, 0.3054, 0.1966], ["O", 0.4256, 0.3422, 0.5108], ["P", 0.0467, 0.6065, 0.7836], ["P", 0.6423, 0.9978, 0.7069], ["O", 0.8598, 0.918, 0.8682], ["O", 0.8482, 0.3377, 0.627], ["O", 0.3361, 0.8681, 0.5413], ["O", 0.3782, 0.3021, 0.6268], ["O", 0.9426, 0.1048, 0.356], ["Zr", 0.6956, 0.4175, 0.4185], ["O", 0.0793, 0.3946, 0.592], ["P", 0.271, 0.002, 0.8349], ["P", 0.5856, 0.4958, 0.8503], ["O", 0.0519, 0.4963, 0.6752], ["O", 0.764, 0.9777, 0.7312], ["O", 0.8289, 0.8699, 0.4086], ["Zr", 0.1894, 0.2895, 0.6032], ["O", 0.6298, 0.9532, 0.3767], ["O", 0.49, 0.6906, 0.373], ["Zr", 0.9769, 0.9597, 0.6117], ["O", 0.6106, 0.825, 0.2941], ["O", 0.0644, 0.9672, 0.3314], ["O", 0.377, 0.4058, 0.7211], ["O", 0.0715, 0.1492, 0.2748], ["P", 0.1223, 0.3004, 0.4714], ["Zr", 0.09, 0.7213, 0.6654], ["P", 0.4553, 0.2316, 0.6483], ["O", 0.566, 0.608, 0.6686], ["P", 0.4504, 0.2263, 0.4836], ["P", 0.1421, 0.9094, 0.3655], ["P", 0.7792, 0.4295, 0.2943], ["O", 0.5716, 0.3526, 0.8404], ["O", 0.4006, 0.8356, 0.3303], ["O", 0.0229, 0.5908, 0.598], ["Zr", 0.2517, 0.9882, 0.5666], ["O", 0.5949, 0.9126, 0.6586], ["Zr", 0.71, 0.577, 0.6266], ["P", 0.7007, 0.9615, 0.5461], ["O", 0.3029, 0.6341, 0.5577], ["O", 0.0727, 0.8476, 0.5436], ["O", 0.478, 0.7299, 0.8234], ["Zr", 0.4292, 0.734, 0.6215], ["Zr", 0.8014, 0.38, 0.7064], ["O", 0.1299, 0.9069, 0.637], ["O", 0.1145, 0.9324, 0.8439], ["O", 0.5953, 0.5972, 0.2461], ["O", 0.3541, 0.0693, 0.8844], ["O", 0.3218, 0.0897, 0.4948], ["O", 0.8421, 0.9861, 0.5654], ["O", 0.3222, 0.5074, 0.6435], ["O", 0.3411, 0.7286, 0.4697], ["P", 0.8941, 0.3533, 0.4738], ["O", 0.2416, 0.3779, 0.4336], ["O", 0.3998, 0.6532, 0.7174], ["O", 0.4818, 0.5816, 0.4783], ["O", 0.3086, 0.372, 0.2759], ["O", 0.9771, 0.6635, 0.817], ["O", 0.6636, 0.513, 0.4833], ["O", 0.2112, 0.6272, 0.3773], ["O", 0.8508, 0.7345, 0.5887], ["Zr", 0.3503, 0.5909, 0.4271], ["O", 0.67, 0.0746, 0.5661], ["P", 0.5471, 0.8282, 0.3415], ["O", 0.1575, 0.105, 0.5725], ["O", 0.8582, 0.312, 0.5269], ["Zr", 0.4651, 0.3152, 0.7699], ["O", 0.8529, 0.8556, 0.6757], ["P", 0.1607, 0.3029, 0.2503], ["O", 0.0421, 0.5216, 0.2096], ["P", 0.2431, 0.7211, 0.3329], ["O", 0.731, 0.623, 0.8548], ["O", 0.113, 0.6518, 0.5079], ["O", 0.5849, 0.2381, 0.5058], ["O", 0.4125, 0.1744, 0.6995], ["P", 0.415, 0.5365, 0.6917], ["O", 0.7585, 0.4748, 0.568], ["O", 0.9364, 0.4616, 0.7635], ["O", 0.4539, 0.1278, 0.6069], ["O", 0.0222, 0.8054, 0.4013], ["O", 0.8571, 0.5795, 0.6747], ["O", 0.3215, 0.1267, 0.7992], ["P", 0.8671, 0.7597, 0.4215], ["O", 0.7124, 0.9728, 0.4879], ["Zr", 0.3653, 0.7658, 0.7798], ["O", 0.0827, 0.377, 0.2777], ["O", 0.042, 0.1509, 0.6443], ["O", 0.1751, 0.3142, 0.523], ["O", 0.6183, 0.3433, 0.6444], ["O", 0.4994, 0.4836, 0.8985], ["O", 0.9731, 0.9554, 0.7598], ["P", 0.0602, 0.5035, 0.2617], ["P", 0.2687, 0.7184, 0.5209], ["P", 0.0059, 0.4528, 0.6214], ["O", 0.805, 0.2411, 0.4346], ["O", 0.6506, 0.3778, 0.7427], ["O", 0.2062, 0.6373, 0.2833], ["P", 0.5398, 0.508, 0.5107], ["O", 0.521, 0.9443, 0.7433], ["O", 0.7699, 0.6204, 0.3956], ["O", 0.2884, 0.7739, 0.6454], ["O", 0.8829, 0.7508, 0.4763], ["Zr", 0.8075, 0.0433, 0.4209], ["O", 0.3159, 0.8981, 0.8163], ["O", 0.2749, 0.0055, 0.3886], ["O", 0.7334, 0.3834, 0.35], ["O", 0.1714, 0.5988, 0.805], ["Zr", 0.6806, 0.2617, 0.5759], ["P", 0.0757, 0.1217, 0.3332], ["P", 0.8355, 0.8813, 0.7308], ["O", 0.718, 0.316, 0.2581], ["O", 0.5799, 0.8196, 0.5628], ["O", 0.502, 0.506, 0.8049], ["O", 0.2138, 0.2266, 0.3535], ["Zr", 0.9006, 0.8076, 0.8231], ["O", 0.0534, 0.4019, 0.465], ["O", 0.1185, 0.7171, 0.7392], ["O", 0.0075, 0.1554, 0.4557], ["O", 0.8777, 0.482, 0.461], ["Zr", 0.9286, 0.6492, 0.5326], ["O", 0.7797, 0.5681, 0.2863], ["O", 0.4868, 0.2733, 0.4289], ["H", 0.2957, 0.3276, 0.3102], ["H", 0.4994, 0.5213, 0.2496], ["H", 0.5999, 0.6814, 0.2607], ["H", 0.6964, 0.5724, 0.2678], ["H", 0.9039, 0.988, 0.8937], ["H", 0.5287, 0.5719, 0.9157], ["H", 0.339, 0.0031, 0.9108], ["H", 0.4934, 0.6501, 0.8158]]}, "definitions": "The barrier for holes is the channel's valence edge less the insulator's, and that for electrons is the insulator's conduction edge less the channel's. By our own rule, the glass's valence edge passes over one filled level for every 20 anions, which in oxides usually puts it 0.2 to 0.7 eV under the highest, and with nitrogen can put it further. Its conduction edge passes over up to as many empty levels that are spread over fewer than ten atoms.", "run_times": ["r²SCAN and HSE06 on the channel in our DFT code, 2 runs (3 to 12 atoms): 22 to 28 s each on 16 vCPUs (AMD EPYC, Intel Xeon).", "melt, quench and vibrations of the glass with PET-MAD, 6 runs (99 atoms): 1,820 to 2,513 s each on 4 vCPUs (AMD EPYC).", "r²SCAN relaxation of the glass in our DFT code, 6 runs (99 atoms): 142 to 941 s each on 16 vCPUs (AMD EPYC, Intel Xeon).", "levels of the glass in our DFT code, once with HSE06 and twice with dielectric-dependent PBE0, 6 runs (99 atoms): 174 to 318 s each on 16 vCPUs (AMD EPYC).", "melt and quench of the film with PET-MAD, 16 runs (134 atoms): 1,453 to 2,413 s each on 4 vCPUs (AMD EPYC, Intel Xeon).", "relaxation of the sheet on the film with PET-MAD and D3, 16 runs (170 atoms): 520 to 1,025 s each on 4 vCPUs (AMD EPYC).", "r²SCAN+rVV10 relaxation of the stack in our DFT code, 16 runs (170 atoms): 60 to 242 s each on 16 vCPUs (AMD EPYC, Intel Xeon)."]}